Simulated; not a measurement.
{"title": "The residual resistivity of Ni5Al3 (space group Cmmm) with a long-range order of 0.00", "composition, at.%": {"Al": 37.5, "Ni": 62.5}, "the perfect crystal": "Ni5Al3 (space group Cmmm), Cmmm (65)", "series": ["The residual resistivity of Ni5Al3 (space group Cmmm) as it loses its order", "The residual resistivity of aluminides with a long-range order of about 0"], "method": "The Kubo–Greenwood formula, summed by our own script on the levels and velocities of plane-wave PAW DFT in VASP 6.6.1, in r²SCAN, PBEsol and LDA, all on structures that PBEsol relaxed at 400 eV on 2×2×2 k-points. Each method has one self-consistent run on each cell, on 8 other inequivalent k-points, at 400 eV, with a Gaussian smearing of 0.1 eV and the PBE PAW datasets Al and Ni. These cells have no spin, since PBEsol, begun with parallel moments, had kept none over 0.15 μB by the end of its relaxation, though its iterations can lose weak ones. A periodic cell conducts perfectly by itself, so each one's conductivity, as a mean over directions, was summed with an added scattering rate η of 0.1 to 0.5 eV (a Lorentzian's half width), and fitted to 1/(ρ + aη) + cη. The result is the cells' mean ρ, and the extrapolation is our own. The atoms are at rest, so it leaves out phonons, as well as grain boundaries, surfaces, spin–orbit coupling and localisation beyond the cell.", "structures found by": "Three supercells of different shapes each had 72 Al and 120 Ni sites. In each, 45 random atoms of each element swapped places. The long-range order is 1 less the shares of each element's sites that hold the other, so that 0 is random. Each cell was shaken and relaxed on the learned potential PET-MAD, and PBEsol then relaxed its atoms and its cell. The disorder is frozen in, and wasn't annealed. We didn't calculate whether the crystal would hold so much, or would hold it in this form, so a real film may instead have other defects, clusters or a second phase.", "our tests": "We compared about 680 of our results with about 3 defects for each 100 sites, in PBEsol, with the dilute limit by another method and program, which they needn't match exactly. In hosts with ample carriers, about 530 defects with no spin gave a median of 0.99 times that limit, with four fifths between 0.78 and 1.22 times, and all between 0.3 and 2.5. Another 70 weak scatterers, whose limit is under 5 µΩ·cm, gave 0.8 to 2.3 times, and 34 that were run with spin 0.2 to 1.9. In semimetals and other hosts with few carriers, 46 gave 0.1 to 3.3 times. That leaves out the cases that we call unresolved and ten whose guests lay in another place, and no larger amount was compared. The functionals share these errors, so their spread is no bound on them.", "lab check": "This method narrowly passed its lab check on crystals. r²SCAN (or PBEsol, for three with moments) was off by a factor of 1.32 on average, where our limit for passing is 1.35, against the measured residual resistivities of 21 crystals with 2 to 26% of vacancies or solutes. It gave 0.6 to 1.3 times the measured value, but 3.5 times for one nitride whose perfect crystal is unstable. It put in the right order all ten pairs that differ only in amount, and whose measured values differ by over 20%. None had interstitials or exchanged atoms, and none was of NiAl, TiN, Ru, Mo, Rh or Ir.", "doubts": ["Some of these results are doubtful; see the notes after them."], "results": {"r²SCAN": {"the residual resistivity, in µΩ·cm": 64.3, "the same from each cell alone, µΩ·cm": [65.0, 65.8, 62.2], "the same from η of 0.2 to 0.6 eV, µΩ·cm": 66.1, "states at the Fermi level, per eV and atom": 0.63, "the perfect crystal's states there": 0.51, "energy over the perfect crystal, eV per atom": 0.204}, "PBEsol": {"the residual resistivity, in µΩ·cm": 62.0, "the same from each cell alone, µΩ·cm": [62.4, 64.2, 59.5], "the same from η of 0.2 to 0.6 eV, µΩ·cm": 63.9, "states at the Fermi level, per eV and atom": 0.66, "the perfect crystal's states there": 0.55, "energy over the perfect crystal, eV per atom": 0.198}, "LDA": {"the residual resistivity, in µΩ·cm": 60.8, "the same from each cell alone, µΩ·cm": [61.1, 63.0, 58.2], "the same from η of 0.2 to 0.6 eV, µΩ·cm": 62.6, "states at the Fermi level, per eV and atom": 0.65, "the perfect crystal's states there": 0.55, "energy over the perfect crystal, eV per atom": 0.207}}, "the methods' range, as % of their mean": 6, "the relaxed cells, in PBEsol": {"density, g/cm³": 6.71, "the perfect crystal's density, g/cm³": 6.89, "swelling over the perfect crystal with as many sites, % by volume (unsure by 0.5 points or more)": 2.6, "the largest principal strain of any cell against the perfect crystal, at equal volumes, % (unsure by up to 2 points)": 10.5, "rms move of the atoms from their sites, Å": 0.22, "shortest and typical distance from an atom of the first element to the nearest of the second, Å": {"Al–Al": [2.48, 2.59], "Al–Ni": [2.32, 2.4], "Ni–Ni": [2.36, 2.47]}}, "the first cell": {"vectors, Å": [[7.138, 7.185, -7.207], [-10.743, 3.618, -7.212], [-3.598, 10.806, 7.211]], "atoms, Å": [["Al", -7.14, 9.02, -1.86], ["Al", -8.81, 10.74, 1.71], ["Al", -3.49, 14.65, -7.36], ["Al", -3.54, 12.52, -5.62], ["Al", -7.12, 14.24, -7.35], ["Al", -5.37, 14.4, -5.45], ["Al", -1.52, 14.54, -5.48], ["Al", -3.52, 14.43, -3.6], ["Al", -3.85, 16.1, -1.72], ["Al", -7.43, 14.51, -3.41], ["Al", -5.63, 12.52, -3.5], ["Al", -7.06, 14.39, -0.05], ["Al", -0.01, 16.36, -1.96], ["Al", 3.47, 8.68, -8.99], ["Al", -3.66, 17.91, -3.58], ["Al", -5.51, 7.22, -5.56], ["Al", -3.71, 7.19, -3.73], ["Al", -3.63, 5.32, -1.83], ["Al", -3.88, 9.08, -1.77], ["Al", -3.86, 7.16, -0.02], ["Al", 3.31, 12.62, -5.3], ["Al", -3.87, 9.03, 1.88], ["Al", -1.79, 7.13, 1.9], ["Al", -3.65, 10.9, -10.93], ["Al", -8.72, 5.36, -3.58], ["Al", -1.78, 9.12, -10.72], ["Al", 1.44, 10.7, -9.04], ["Al", -0.13, 9.28, -5.59], ["Al", -3.68, 10.82, -3.61], ["Al", -1.57, 12.57, -3.47], ["Al", -1.77, 9.08, -3.56], ["Al", 1.65, 10.76, -1.89], ["Al", -0.02, 10.8, 0.0], ["Al", -10.48, 12.57, -5.32], ["Al", -2.03, 12.68, -0.16], ["Al", -1.89, 9.02, -0.1], ["Al", -1.91, 10.94, 1.9], ["Al", -10.53, 14.56, -3.53], ["Al", -10.88, 16.25, -1.56], ["Al", -1.82, 8.95, 3.92], ["Al", -7.09, 16.28, -5.47], ["Al", -0.02, 14.46, -0.08], ["Al", 1.86, 12.67, -0.12], ["Al", -8.93, 18.12, -5.48], ["Al", 0.14, 1.66, -1.83], ["Al", -3.65, 3.48, -3.74], ["Al", -1.69, 5.2, -3.7], ["Al", -5.29, 12.5, 3.45], ["Al", -0.15, 3.65, -0.17], ["Al", 3.53, 10.61, -7.15], ["Al", 5.52, 10.68, -5.3], ["Al", -8.92, 7.22, -5.31], ["Al", -0.22, 7.27, -7.21], ["Al", -1.9, 16.13, 0.02], ["Al", 1.88, 7.17, -5.49], ["Al", 3.76, 7.28, -3.65], ["Al", -7.13, 8.95, -8.92], ["Al", -0.05, 7.11, -3.59], ["Al", 1.73, 9.07, -3.75], ["Al", 1.8, 7.3, -1.77], ["Al", -7.03, 11.01, -7.03], ["Al", -0.16, 7.08, -0.1], ["Al", -8.94, 9.01, -7.12], ["Al", -3.64, 12.59, -8.94], ["Al", 3.65, 10.76, -3.5], ["Al", -5.2, 16.25, -10.52], ["Al", -10.87, 12.6, 1.61], ["Al", -5.48, 3.67, -5.49], ["Al", -6.99, 17.92, -3.5], ["Al", -0.29, 14.36, 3.47], ["Al", -5.29, 8.98, -10.8], ["Al", -5.18, 7.15, -8.71], ["Ni", -7.25, 10.78, -3.62], ["Ni", -7.25, 12.59, -1.73], ["Ni", -10.74, 10.87, -3.57], ["Ni", -8.96, 12.62, -3.5], ["Ni", -8.97, 9.05, -3.61], ["Ni", -8.93, 10.85, -1.78], ["Ni", -5.43, 10.87, -1.77], ["Ni", -7.13, 10.86, -0.02], ["Ni", -7.04, 9.07, 1.84], ["Ni", -7.18, 12.66, 1.72], ["Ni", -10.7, 10.77, -0.02], ["Ni", -8.99, 12.62, 0.03], ["Ni", -8.81, 9.05, -0.03], ["Ni", -5.41, 10.86, 1.73], ["Ni", -3.62, 16.17, -5.47], ["Ni", -5.42, 16.18, -7.23], ["Ni", -5.3, 12.67, -7.18], ["Ni", -3.65, 12.61, -1.95], ["Ni", -5.41, 16.09, -3.65], ["Ni", -5.42, 14.31, -1.87], ["Ni", -1.81, 14.51, -1.79], ["Ni", -3.71, 14.41, -0.02], ["Ni", -3.59, 12.62, 1.75], ["Ni", 0.04, 5.42, -5.42], ["Ni", -1.83, 5.43, -7.09], ["Ni", -5.36, 12.59, -0.03], ["Ni", -5.32, 14.37, 1.78], ["Ni", -1.88, 14.37, 1.7], ["Ni", -7.14, 10.85, 3.53], ["Ni", -1.89, 19.7, -3.68], ["Ni", -1.86, 16.25, -3.64], ["Ni", -2.01, 17.86, -1.72], ["Ni", -5.31, 10.84, 5.41], ["Ni", -3.49, 7.22, -7.06], ["Ni", -3.57, 5.35, -5.37], ["Ni", -3.56, 9.04, -5.39], ["Ni", -7.23, 7.26, -7.2], ["Ni", -5.35, 9.08, -7.18], ["Ni", -5.33, 5.36, -7.17], ["Ni", -1.77, 7.26, -5.28], ["Ni", -7.13, 7.21, -3.65], ["Ni", -5.4, 9.03, -3.67], ["Ni", -5.42, 5.35, -3.61], ["Ni", -5.37, 7.15, -1.89], ["Ni", -2.02, 7.19, -1.88], ["Ni", -7.05, 7.17, -0.05], ["Ni", -5.47, 9.01, 0.01], ["Ni", 1.78, 12.48, -7.28], ["Ni", 1.67, 14.37, -5.36], ["Ni", -7.16, 3.53, -3.73], ["Ni", -0.12, 8.95, -9.01], ["Ni", -7.14, 5.47, -1.8], ["Ni", -1.84, 10.88, -9.03], ["Ni", -0.13, 10.9, -7.26], ["Ni", -0.01, 12.55, -5.41], ["Ni", -3.59, 10.76, -7.25], ["Ni", -1.78, 12.7, -7.23], ["Ni", -1.87, 9.06, -7.24], ["Ni", -1.88, 10.88, -5.4], ["Ni", 1.77, 10.81, -5.41], ["Ni", -0.02, 10.76, -3.63], ["Ni", -0.05, 8.92, -1.81], ["Ni", 0.01, 12.61, -1.66], ["Ni", -1.87, 10.77, -1.81], ["Ni", 0.0, 12.65, 1.64], ["Ni", -3.61, 10.77, 0.04], ["Ni", -8.89, 14.56, -5.47], ["Ni", -10.71, 12.6, -1.72], ["Ni", -3.57, 10.71, 3.63], ["Ni", -1.73, 12.52, 3.64], ["Ni", -12.5, 14.38, -1.74], ["Ni", -9.04, 14.45, -1.66], ["Ni", -3.55, 7.21, 3.62], ["Ni", 3.54, 12.57, -1.8], ["Ni", 3.49, 16.19, -1.73], ["Ni", 0.01, 14.42, -3.55], ["Ni", 1.76, 16.22, -3.54], ["Ni", 1.7, 12.6, -3.53], ["Ni", 1.78, 14.44, -1.82], ["Ni", -5.39, 18.0, -8.89], ["Ni", -7.2, 18.02, -7.21], ["Ni", -7.16, 19.79, -5.34], ["Ni", 1.76, 16.21, -0.02], ["Ni", -5.37, 18.02, -5.41], ["Ni", 0.09, 3.52, -3.62], ["Ni", -0.03, 5.42, -1.84], ["Ni", -1.96, 3.47, -1.92], ["Ni", 1.73, 3.65, -1.8], ["Ni", -10.69, 5.42, -5.42], ["Ni", -10.76, 9.0, -5.41], ["Ni", -2.02, 5.35, 0.08], ["Ni", -1.74, 1.76, 0.01], ["Ni", 3.58, 7.1, -7.2], ["Ni", 3.62, 5.37, -5.38], ["Ni", 3.61, 8.96, -5.39], ["Ni", 1.71, 8.96, -7.21], ["Ni", 5.39, 7.16, -5.46], ["Ni", -7.18, 12.58, -9.11], ["Ni", 1.84, 5.53, -3.55], ["Ni", -5.38, 10.75, -9.01], ["Ni", -7.19, 9.07, -5.37], ["Ni", -7.23, 12.73, -5.31], ["Ni", 1.75, 9.02, -0.01], ["Ni", -8.96, 10.77, -5.4], ["Ni", -5.34, 10.84, -5.34], ["Ni", -10.6, 7.2, -3.53], ["Ni", -10.58, 9.11, -1.8], ["Ni", -5.32, 12.63, -10.78], ["Ni", -5.32, 14.41, -8.98], ["Ni", -8.87, 7.22, -1.82], ["Ni", -10.83, 14.4, 0.02], ["Ni", -7.22, 5.4, -5.5], ["Ni", -7.18, 21.58, -7.18], ["Ni", -9.06, 5.45, -7.15], ["Ni", -5.45, 19.79, -7.24], ["Ni", -1.86, 10.79, -12.65], ["Ni", -7.1, 16.21, -1.71], ["Ni", -3.59, 9.02, -9.05], ["Ni", -8.99, 16.5, -3.56], ["Ni", -1.84, 7.18, -8.96]]}, "notes_on_the_results": {"doubts": ["A cell changed its shape by 10%, which a film's surroundings might not allow. So it may no longer have the named structure."]}, "run_times": ["relaxations with the learned potential PET-MAD, and not DFT, 4 runs (192 atoms): 34 to 35 s each on 4 vCPUs (Intel Xeon).", "PBEsol test for moments, in VASP, 4 runs (192 atoms): 1,169 to 2,759 s each on 32 vCPUs (AMD EPYC, Intel Xeon).", "PBEsol relaxation, in VASP, 4 runs (192 atoms): 362 to 2,200 s each on 32 vCPUs (AMD EPYC, Intel Xeon).", "r²SCAN single point with optical matrix elements, in VASP, 6 runs (192 atoms): 2,412 to 4,742 s each on 32 vCPUs (AMD EPYC).", "PBEsol single point with optical matrix elements, in VASP, 6 runs (192 atoms): 1,094 to 3,280 s each on 32 vCPUs (AMD EPYC, Intel Xeon).", "LDA single point with optical matrix elements, in VASP, 6 runs (192 atoms): 1,866 to 4,035 s each on 32 vCPUs (AMD EPYC, Intel Xeon)."]}